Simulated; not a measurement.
{"formula": "Na2SrGeS4", "space_group": "R3c", "property": "formation and cohesive energy", "units": {"formation energy": "eV per atom", "cohesive energy": "eV per atom"}, "notes": ["The measured volume is a single paper's, mostly at room temperature, and other papers' can differ from it by 1 or 2%.", "These energies are for 0 K, without zero-point motion, and without spin–orbit coupling unless their method names it.", "The starting structure is a measured one from the Crystallography Open Database, with 48 atoms in the primitive cell.", "A method without structure_from relaxed the crystal itself. Its time sums all of its runs on this crystal, with any search of magnetic orders. A method with structure_from starts from that ground state, whose runs its time leaves out, and so does one with relaxed_again_from, which then relaxes the crystal by its own method. Runs on elements and free atoms, which many crystals share, are mostly left out too. Machines differ, so like runs' times can differ severalfold. K-points are counted before symmetry."], "calculated": {"the local density approximation": [{"method": "LDA", "program": "our DFT code", "notes": ["Its PAW files were made for PBE, and in tests two programs' LDA formation energies typically differed by 0.01 eV per atom, and by 0.02 in oxides."], "values": {"formation energy": -1.239}, "volume_above_measured_percent": -6.0, "vCPU_hours": 1.1, "longest_run": "Our DFT code, LDA single point (48 atoms, 8 k-points, spin-polarised): 1.8 min on 4 vCPUs (Intel Xeon)"}], "GGAs": [{"method": "BLYP", "program": "our DFT code", "values": {"formation energy": -1.252}, "volume_above_measured_percent": 9.8, "vCPU_hours": 1.3, "longest_run": "Our DFT code, BLYP single point (48 atoms, 54 k-points): 83 s on 16 vCPUs (Intel Xeon)"}, {"method": "PBE", "program": "VASP 6.6.1", "values": {"formation energy": -1.187}, "volume_above_measured_percent": 4.1}, {"method": "PBE", "program": "our DFT code", "values": {"formation energy": -1.192}, "volume_above_measured_percent": 4.0, "vCPU_hours": 1.1, "longest_run": "Our DFT code, PBE single point (48 atoms, 8 k-points, spin-polarised): 1.9 min on 4 vCPUs (Intel Xeon)"}, {"method": "PBEsol", "program": "our DFT code", "values": {"formation energy": -1.206}, "volume_above_measured_percent": -1.2, "vCPU_hours": 0.95, "longest_run": "Our DFT code, PBEsol single point (48 atoms, 8 k-points, spin-polarised): 56 s on 4 vCPUs (AMD EPYC)"}, {"method": "PBEsol", "program": "VASP 6.6.1", "values": {"formation energy": -1.202}, "volume_above_measured_percent": -1.1}, {"method": "revPBE", "program": "our DFT code", "values": {"formation energy": -1.149}, "volume_above_measured_percent": 8.9, "vCPU_hours": 1.3, "longest_run": "Our DFT code, revPBE single point (48 atoms, 8 k-points, spin-polarised): 1.9 min on 4 vCPUs (Intel Xeon)", "notes_on_the_results": {"notes": ["Its formation energy is from bcc Na (space group Im-3m), fcc Sr (space group Fm-3m, ferromagnetic in revPBE, unlike the real metal), Ge (space group Fd-3m) and orthorhombic S₈ (space group Fddd)."]}}, {"method": "RPBE", "program": "our DFT code", "values": {"formation energy": -1.146}, "volume_above_measured_percent": 10.0, "vCPU_hours": 1.3, "longest_run": "Our DFT code, RPBE single point with band energies (48 atoms, 8 k-points, bands at 26 k-points): 98 s on 16 vCPUs (Intel Xeon)", "notes_on_the_results": {"notes": ["Its formation energy is from bcc Na (space group Im-3m), fcc Sr (space group Fm-3m, ferromagnetic in RPBE, unlike the real metal), Ge (space group Fd-3m) and orthorhombic S₈ (space group Fddd)."]}}], "GGAs with dispersion forces": [{"method": "BEEF-vdW", "program": "VASP 6.6.1", "values": {"formation energy": -1.247}, "volume_above_measured_percent": 4.2}, {"method": "optB86b-vdW", "program": "VASP 6.6.1", "values": {"formation energy": -1.271}, "volume_above_measured_percent": -0.4}, {"method": "optB88-vdW", "program": "VASP 6.6.1", "values": {"formation energy": -1.312}, "volume_above_measured_percent": 0.4}, {"method": "PBE+D3", "program": "our DFT code", "values": {"formation energy": -1.268}, "volume_above_measured_percent": -2.4, "vCPU_hours": 1.2, "longest_run": "Our DFT code, PBE+D3 single point (48 atoms, 8 k-points, spin-polarised): 1.9 min on 4 vCPUs (Intel Xeon)"}, {"method": "rev-vdW-DF2", "program": "VASP 6.6.1", "values": {"formation energy": -1.258}, "volume_above_measured_percent": 0.1}, {"method": "revPBE+D3", "program": "our DFT code", "values": {"formation energy": -1.307}, "volume_above_measured_percent": -3.8, "vCPU_hours": 0.85, "longest_run": "Our DFT code, revPBE+D3 single point (48 atoms, 8 k-points, spin-polarised): 62 s on 4 vCPUs (AMD EPYC)"}, {"method": "rVV10", "program": "VASP 6.6.1", "values": {"formation energy": -1.256}, "volume_above_measured_percent": 1.6}, {"method": "vdW-DF-cx", "program": "VASP 6.6.1", "values": {"formation energy": -1.256}, "volume_above_measured_percent": -0.3}, {"method": "vdW-DF2", "program": "VASP 6.6.1", "values": {"formation energy": -1.33}, "volume_above_measured_percent": 7.4}, {"method": "vdW-DF3-opt2", "program": "VASP 6.6.1", "values": {"formation energy": -1.258}, "volume_above_measured_percent": -1.0}], "meta-GGAs": [{"method": "LAK", "program": "VASP 6.6.1", "values": {"formation energy": -1.396}, "volume_above_measured_percent": 1.9}, {"method": "MS2", "program": "VASP 6.6.1", "values": {"formation energy": -1.313}, "volume_above_measured_percent": 0.3}, {"method": "OFR2", "program": "VASP 6.6.1", "notes": ["In our tests this functional took one or more elements, which it isn't run on, to energies that seem too low by over 0.1 eV per atom. A compound could do the same."], "values": {"formation energy": -1.261}, "volume_above_measured_percent": -2.0}, {"method": "revTPSS", "program": "VASP 6.6.1", "notes": ["In our tests this functional took one or more elements, which it isn't run on, to energies that seem too low by over 0.1 eV per atom. A compound could do the same."], "values": {"formation energy": -1.269}, "volume_above_measured_percent": 1.8}, {"method": "r²SCAN", "program": "our DFT code", "values": {"formation energy": -1.385, "cohesive energy": 3.84}, "volume_above_measured_percent": 1.1, "vCPU_hours": 1.8, "longest_run": "Our DFT code, r²SCAN single point with band energies (48 atoms, 8 k-points, bands at 26 k-points): 3.0 min on 16 vCPUs (Intel Xeon)", "notes_on_the_results": {"notes": ["Its formation energy is from bcc Na (space group Im-3m), fcc Sr (space group Fm-3m, ferromagnetic in r²SCAN, unlike the real metal; the moments lower it by about 8 meV per atom), Ge (space group Fd-3m) and orthorhombic S₈ (space group Fddd)."]}}, {"method": "r²SCAN", "program": "VASP 6.6.1", "values": {"formation energy": -1.39, "cohesive energy": 3.83}, "volume_above_measured_percent": 0.8, "notes_on_the_results": {"notes": ["Its formation energy is from bcc Na (space group Im-3m), fcc Sr (space group Fm-3m, ferromagnetic in r²SCAN, unlike the real metal; the moments lower it by about 8 meV per atom), Ge (space group Fd-3m) and orthorhombic S₈ (space group Fddd)."]}}, {"method": "r²SCAN", "program": "ABINIT 10.8.3", "values": {"formation energy": -1.383}, "volume_above_measured_percent": 1.5, "notes_on_the_results": {"notes": ["Its formation energy is from bcc Na (space group Im-3m), fcc Sr (space group Fm-3m, ferromagnetic in r²SCAN, unlike the real metal; the moments lower it by about 8 meV per atom), Ge (space group Fd-3m) and orthorhombic S₈ (space group Fddd)."]}}, {"method": "r²SCAN+D3", "program": "our DFT code", "values": {"formation energy": -1.416}, "volume_above_measured_percent": -1.7, "vCPU_hours": 2.3, "longest_run": "Our DFT code, r²SCAN+D3 single point (48 atoms, 8 k-points, spin-polarised): 1.8 min on 16 vCPUs (Intel Xeon)", "notes_on_the_results": {"notes": ["Its formation energy is from bcc Na (space group Im-3m), fcc Sr (space group Fm-3m, ferromagnetic in r²SCAN+D3, unlike the real metal; the moments lower it by about 8 meV per atom), Ge (space group Fd-3m) and orthorhombic S₈ (space group Fddd)."]}}, {"method": "r²SCAN+D4", "program": "our DFT code", "values": {"formation energy": -1.389}, "volume_above_measured_percent": -0.4, "vCPU_hours": 2.0, "longest_run": "Our DFT code, r²SCAN+D4 single point with band energies (48 atoms, 8 k-points, bands at 26 k-points): 2.8 min on 16 vCPUs (Intel Xeon)", "notes_on_the_results": {"notes": ["Its formation energy is from bcc Na (space group Im-3m), fcc Sr (space group Fm-3m, ferromagnetic in r²SCAN+D4, unlike the real metal; the moments lower it by about 8 meV per atom), Ge (space group Fd-3m) and orthorhombic S₈ (space group Fddd)."]}}, {"method": "r²SCAN+rVV10", "program": "our DFT code", "values": {"formation energy": -1.395, "cohesive energy": 3.97}, "volume_above_measured_percent": -1.0, "vCPU_hours": 1.4, "longest_run": "Our DFT code, r²SCAN+rVV10 single point with band energies (48 atoms, 8 k-points, bands at 26 k-points): 96 s on 16 vCPUs (Intel Xeon)", "notes_on_the_results": {"notes": ["Its formation energy is from bcc Na (space group Im-3m), fcc Sr (space group Fm-3m, ferromagnetic in r²SCAN+rVV10, unlike the real metal; the moments lower it by about 8 meV per atom), Ge (space group Fd-3m) and orthorhombic S₈ (space group Fddd)."]}}, {"method": "r²SCAN-L", "program": "VASP 6.6.1", "notes": ["In our tests this functional took one or more elements, which it isn't run on, to energies that seem too low by over 0.1 eV per atom. A compound could do the same."], "values": {"formation energy": -1.34}, "volume_above_measured_percent": -0.2}, {"method": "SCAN", "program": "VASP 6.6.1", "values": {"formation energy": -1.378}, "volume_above_measured_percent": -0.6, "notes_on_the_results": {"notes": ["Its formation energy is from bcc Na (space group Im-3m), fcc Sr (space group Fm-3m, ferromagnetic in SCAN, unlike the real metal), Ge (space group Fd-3m) and orthorhombic S₈ (space group Fddd)."]}}], "hybrid functionals": [{"method": "B3LYP", "program": "our DFT code", "values": {"formation energy": -1.366}, "volume_above_measured_percent": 6.6, "vCPU_hours": 3.1, "longest_run": "Our DFT code, r²SCAN single point with band energies (48 atoms, 8 k-points, bands at 26 k-points): 1.7 min on 16 vCPUs (Intel Xeon)"}, {"method": "HSE06", "program": "our DFT code", "values": {"formation energy": -1.303}, "volume_above_measured_percent": 2.1, "vCPU_hours": 3.2, "longest_run": "Our DFT code, r²SCAN single point (48 atoms, 54 k-points): 1.7 min on 16 vCPUs (Intel Xeon)", "notes_on_the_results": {"notes": ["Its formation energy is from bcc Na (space group Im-3m), fcc Sr (space group Fm-3m, ferromagnetic in the lowest state that our search found in HSE06, unlike the real metal; the moments lower it by about 5 meV per atom), Ge (space group Fd-3m) and orthorhombic S₈ (space group Fddd)."]}}, {"method": "HSE06", "program": "VASP 6.6.1", "values": {"formation energy": -1.295}, "volume_above_measured_percent": 2.2}, {"method": "HSE06+D3", "program": "our DFT code", "values": {"formation energy": -1.4}, "volume_above_measured_percent": -5.4, "vCPU_hours": 3.5, "longest_run": "Our DFT code, r²SCAN+rVV10 single point with band energies (48 atoms, 8 k-points, bands at 20 k-points): 1.9 min on 16 vCPUs (Intel Xeon)", "notes_on_the_results": {"notes": ["Its formation energy is from bcc Na (space group Im-3m), fcc Sr (space group Fm-3m, ferromagnetic in the lowest state that our search found in HSE06+D3, unlike the real metal; the moments lower it by about 5 meV per atom), Ge (space group Fd-3m) and orthorhombic S₈ (space group Fddd)."]}}, {"method": "HSEsol", "program": "our DFT code", "values": {"formation energy": -1.321}, "volume_above_measured_percent": -1.5, "vCPU_hours": 6.7, "longest_run": "Our DFT code, HSEsol relaxation (48 atoms, 4 k-points, 5 steps): 6.8 min on 32 vCPUs (AMD EPYC)", "notes_on_the_results": {"notes": ["Its formation energy is from bcc Na (space group Im-3m), fcc Sr (space group Fm-3m, ferromagnetic in the lowest state that our search found in HSEsol, unlike the real metal), Ge (space group Fd-3m) and orthorhombic S₈ (space group Fddd)."]}}, {"method": "PBE0", "program": "our DFT code", "values": {"formation energy": -1.318}, "volume_above_measured_percent": 1.9, "vCPU_hours": 2.9, "longest_run": "Our DFT code, PBE0 relaxation (48 atoms, 4 k-points, 5 steps): 81 s on 32 vCPUs (AMD EPYC)"}, {"method": "r²SCAN0", "program": "our DFT code", "values": {"formation energy": -1.435}, "volume_above_measured_percent": 0.3, "vCPU_hours": 2.9, "longest_run": "Our DFT code, r²SCAN0 relaxation (48 atoms, 4 k-points, 4 steps): 76 s on 32 vCPUs (AMD EPYC)", "notes_on_the_results": {"notes": ["Its formation energy is from bcc Na (space group Im-3m), fcc Sr (space group Fm-3m, ferromagnetic in the lowest state that our search found in r²SCAN0, unlike the real metal), Ge (space group Fd-3m) and orthorhombic S₈ (space group Fddd)."]}}, {"method": "r²SCANh", "program": "our DFT code", "values": {"formation energy": -1.407}, "volume_above_measured_percent": 0.8, "vCPU_hours": 2.5, "longest_run": "Our DFT code, r²SCAN single point (48 atoms, 54 k-points): 69 s on 16 vCPUs (Intel Xeon)", "notes_on_the_results": {"notes": ["Its formation energy is from bcc Na (space group Im-3m), fcc Sr (space group Fm-3m, ferromagnetic in the lowest state that our search found in r²SCANh, unlike the real metal; the moments lower it by about 15 meV per atom), Ge (space group Fd-3m) and orthorhombic S₈ (space group Fddd)."]}}]}, "without_a_value": [{"methods": ["AM05 in VASP"], "why": "It ran, and gave no value of this that we count. Its report says: Elemental S couldn't be calculated in AM05, so there is no formation energy."}]}